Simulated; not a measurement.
{"formula": "Rb3Cd2CrCl9", "space_group": "C2/m", "property": "band gap", "method": {"name": "HSE06, without phonons or spin–orbit coupling", "program": "dft", "known_error": "In our tests on 44 magnetic insulators of 3d metals, HSE06 missed the measured gap, mostly an edge of absorption, by 0.7 eV on average, and was usually too wide."}, "notes": ["The least direct gap is taken within one spin.", "Coordinates of k are in the reciprocal axes of the conventional cell.", "The remaining notes are on the crystal's structure and ground state.", "r²SCAN+U+rVV10 can choose the wrong magnetic order, or give one to a crystal that really has none.", "With a U, an order of the d orbitals can distort a crystal far more than it really does."], "caution": "The crystal's structure or ground state is in some doubt; see the notes after the results.", "structure": {"cell": {"a": 12.662, "b": 7.162, "c": 8.858, "beta": 90.85}, "sites": [["Rb", "2a", 0, 0, 0], ["Rb", "4i", 0.3301, 0, 0.6773], ["Cd", "4i", 0.3368, 0, 0.1748], ["Cr", "2c", 0, 0, 0.5], ["Cl", "2b", 0, 0.5, 0], ["Cl", "4e", 0.25, 0.25, 0], ["Cl", "4i", 0.1874, 0, 0.3591], ["Cl", "8j", 0.0615, 0.2372, 0.6724]], "relaxed_in": "r²SCAN+U+rVV10 (U = 1 eV on Cr)", "starting_structure": "a calculated one from the Alexandria database"}, "values": {"band_gap_eV": 2.09, "gap_type": "indirect", "valence_top_at": "zone-boundary point k = (0, 0, 0.5)", "conduction_bottom_at": "Γ", "least_direct_gap_eV": 2.23, "least_direct_gap_at": "Γ", "sizes_of_the_largest_moments_within_atomic_spheres_μB": {"Cr": 3.45}}, "ground_state": {"method": "r²SCAN+U+rVV10", "program": "dft", "energy_above_hull_meV_per_atom": 21, "band_gap_eV": 0.82, "magnetic_order": "ferromagnetic", "kind_of_order_is_decided_in_this_method": false}, "notes_on_the_results": {"notes": ["Both edges belong to the majority spin.", "The remaining notes are on the crystal's structure and ground state.", "The crystal's relaxation began in space group P-3m1 with 15 atoms in the primitive cell, and didn't keep that symmetry.", "The magnetic order is undecided, since the lowest states are too close to rank with confidence.", "The gap depends on the order: in r²SCAN+U+rVV10 and on the same k-points, another state, with opposed spins and no net moment, has a gap that is 0.17 eV wider."]}, "run_times": {"this_property": ["HSE06 single point with band energies (15 atoms, 18 k-points, bands at 5 k-points, spin-polarised): 77 s on 16 vCPUs (Intel Xeon)."]}}